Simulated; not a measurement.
{"formula": "Cs2NiO2", "space_group": "I4/mmm", "property": "refractive index and optical absorption", "method": {"name": "r²SCAN+U+rVV10 by independent particles, moved to HSE06's gap, without excitons, local fields, phonons or spin–orbit coupling", "program": "dft", "known_error": "We have no test on magnets, and in our tests on 54 other crystals with direct gaps over 1.2 eV, it missed the refractive index measured below the gap by 3% on average."}, "notes": ["In a magnet one shift for all transitions is crude, and those within an ion's own shell, which colour many such crystals, are missing.", "The onsets share the error of HSE06's gap. In our tests on 44 magnetic insulators of 3d metals, HSE06 missed the measured gap, mostly an edge of absorption, by 0.7 eV on average, and was usually too wide.", "The remaining notes are on the crystal's structure and ground state.", "In our tests on oxides, the gap in r²SCAN with a U missed measured ones by 0.5 eV on average, and was about as often too wide as too narrow.", "r²SCAN+U+rVV10 can choose the wrong magnetic order, or give one to a crystal that really has none."], "caution": "Some of these results are doubtful; see the notes after them.", "values": {"refractive_index_at_long_wavelengths": 1.79, "electronic_permittivity": 3.19, "refractive_index_at_589_nm": 1.83, "refractive_index_at_589_nm_by_polarisation": {"across c": 1.74, "along c": 2.01}, "birefringence_at_long_wavelengths": 0.228, "birefringence_at_589_nm": 0.271, "abbe_number": 23, "onset_of_direct_absorption_at_1_per_μm_eV": 4.21, "onset_above_band_gap_eV": 0.03, "onset_of_direct_absorption_at_10_per_μm_eV": 4.26, "direct_absorption_at_589_nm_per_μm": 0, "efficiency_of_an_ideal_solar_cell_0.5_μm_thick_by_direct_absorption_percent": 0.0}, "structure": {"cell": {"a": 4.336, "c": 13.553}, "sites": [["Cs", "4e", 0, 0, 0.3477], ["Ni", "2a", 0, 0, 0], ["O", "4e", 0, 0, 0.1248]], "relaxed_in": "r²SCAN+U+rVV10 (U = 2.4 eV on Ni)", "starting_structure": "a calculated one from the Materials Project"}, "ground_state": {"method": "r²SCAN+U+rVV10", "program": "dft", "energy_above_hull_meV_per_atom": 0, "magnetic_order": "antiferromagnetic"}, "notes_on_the_results": {"notes": ["Every transition is moved up by 1.41 eV, which makes the least direct gap 4.21 eV, as in HSE06. The band gap in HSE06 is 4.18 eV, and without phonons nothing is absorbed between the two.", "The transition across r²SCAN+U+rVV10's least direct gap is forbidden or nearly so: its Kane energy 2|p|²/m is under 0.01 eV. The first transition at that point whose mean Kane energy is 1 eV or more lies 1.15 eV higher. But absorption is strong just above that gap, so the transition across the least direct gap doesn't describe the edge.", "The polarisations' onsets lie close together: their spread, from where one reaches 1 per μm to where all do, is 0.05 eV.", "Up to 11 eV, the mean ε₂, smoothed, has peaks of 0.68 at 4.3 eV, 7.2 at 4.9 eV, 2.7 at 7.3 eV and 2.4 at 9.5 eV.", "The order of its spins splits polarisations that the given structure makes alike, so the spread of the onsets is unsure, and the birefringence may owe something to that order."]}, "run_times": {"this_property": ["HSE06 single point with band energies (10 atoms, 36 k-points, bands at 6 k-points, spin-polarised): 28 s on 16 vCPUs (AMD EPYC).", "r²SCAN+U+rVV10 single point with independent-particle optics, 2 runs (10 atoms, 144 k-points, spin-polarised): 25 s (1 k-point for the optics, 31 empty bands) and 7.1 min (57 empty bands) on 16 vCPUs (AMD EPYC).", "Together these used 2.1 vCPU-hours."]}}